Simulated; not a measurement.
{"formula": "CePt", "space_group": "Cmcm", "property": "relaxed structure and ground state", "method": {"name": "r²SCANh", "program": "dft", "in_general": "The crystal is relaxed with density functional theory in a plane-wave PAW code, using r²SCANh, a hybrid of r²SCAN with a tenth of exact exchange, with spin. DFT starts from a learned potential's guess (PET-MAD or PET-OMat) where that lies near the starting structure, and from the starting structure too where the guess goes far. A few collinear magnetic orders are tried wherever a moment survives, and the relaxation keeps the starting symmetry unless such an order lowers it. All this is at 0 K, for perfectly ordered crystals, without zero-point energy, spin–orbit coupling, a Hubbard U or long-range dispersion forces. Here r²SCAN relaxes each crystal first and searches its magnetic orders. r²SCANh then relaxes it again on a coarser k-mesh, and its energy is corrected to the usual mesh by the change that r²SCAN shows between the two. That leaves an error of about 2 meV per atom in an insulator, and up to 20 in a metal. Where both functionals give a crystal no moments and a gap of over 0.15 eV, and r²SCAN shows that the coarser mesh displaces its structure, that is corrected in the same way.", "caveats": ["Elemental Ce has several states of the f electrons in r²SCANh, and we haven't checked that the lowest is found. So a formation energy is less sure than usual."]}, "notes": ["Ce's 4f electrons are in the valence. Functionals often place such levels poorly, and we haven't tested r²SCANh on them.", "r²SCANh began from r²SCAN's result, and ran on a coarser k-mesh. Its energy is corrected to the usual mesh by the change that r²SCAN shows between the two, which in a metal leaves it uncertain by 5 to 20 meV per atom.", "Elemental Ce has several states of the f electrons in r²SCANh, and we haven't checked that the lowest is found. So a formation energy is less sure than usual."], "structure": {"cell": {"a": 3.925, "b": 11.224, "c": 4.448}, "sites": [["Ce", "4c", 0, 0.1364, 0.25], ["Pt", "4c", 0, 0.4084, 0.25]], "relaxed_in": "r²SCANh", "starting_structure": "a measured one from the Crystallography Open Database", "before_relaxation": {"space_group": "Cmcm", "cell": {"a": 3.884, "b": 10.845, "c": 4.516}, "sites": [["Ce", "4c", 0, 0.1362, 0.25], ["Pt", "4c", 0, 0.414, 0.25]]}}, "values": {"volume_Å3_per_atom": 24.49, "density_g_per_cm3": 11.36, "formation_energy_eV_per_atom": -1.363, "band_gap_eV": 0.0, "magnetic_order": "ferromagnetic", "net_spin_moment_μB_per_formula_unit": 1.19, "largest_atomic_spin_moment_μB": 1.05}, "measured": ["Measured at an unlisted temperature: a = 3.884 Å, b = 10.845 Å and c = 4.516 Å (Blanco et al., Journal of Magnetism and Magnetic Materials 108, 51, 1992; COD 1539783). The relaxed volume is 3.0% larger. In the measured cell, the relaxed fractional coordinates put every atom within 0.07 Å of its measured place."], "notes_on_the_results": {"notes": ["Relaxed CePt: space group Cmcm, 4 atoms in the primitive cell, 24.49 Å³ per atom, 11.36 g/cm³", "Neighbours: Ce has 7 Pt (4 at 3.01, 1 at 3.05 and 2 at 3.23 Å) and 8 Ce (2 at 3.78, 4 at 3.91 and 2 at 3.93 Å). Pt has 7 Ce (4 at 3.01, 1 at 3.05 and 2 at 3.23 Å) and 2 Pt at 3.03 Å.", "Formation energy: −1.363 eV per atom, from double hcp Ce (space group P6_3/mmc, ferrimagnetic in the lowest state that our search found in r²SCANh; r²SCANh puts this form 228 meV per atom lower than fcc Ce) and fcc Pt (space group Fm-3m, ferromagnetic in the lowest state that our search found in r²SCANh, unlike the real metal).", "Magnetism: undecided, since r²SCANh can't rank its best parallel and opposed orders. The results here are for the one that is ferromagnetic, with a net moment of 1.19 μB per formula unit (μ₀M = 0.282 T). The moments within atomic spheres, whose radii are about 0.4 of each atom's shortest bond and so grow with it, are Ce 1.05 μB. r²SCAN searched the magnetic orders from ten collinear starts, and its best with opposed spins was then relaxed in r²SCANh too. In r²SCANh that lies 0.9 meV per Ce above parallel spins, give or take 40 on these k-meshes, which is too little to rank them. In r²SCAN itself, the best order with opposed spins lies 2.5 meV per Ce above parallel spins.", "The d or f electrons can settle in several states. Started with a U on them, they end 26 meV per atom lower than from the usual start, before r²SCANh moves any atom, and that state is given. The U itself isn't in the result.", "r²SCAN had relaxed the crystal to 24.11 Å³ per atom.", "Band gap (r²SCANh): none, so it is a metal."]}, "run_times": {"this_calculation": ["r²SCAN single point, 11 runs: from 16 s (4 atoms, 320 k-points, light settings) to 4.7 min (8 atoms, 160 k-points, spin-polarised, light settings) on 4 vCPUs, summing to 16 min.", "r²SCAN single point, 6 runs (spin-polarised): from 20 s (8 atoms, 192 k-points, light settings) to 56 s (8 atoms, 432 k-points) on 16 vCPUs, summing to 3.8 min.", "r²SCAN relaxation, 3 runs (spin-polarised): from 2.2 min (8 atoms, 1,080 k-points, 6 steps) to 5.3 min (4 atoms, 2,160 k-points, 8 steps) on 16 vCPUs, summing to 10 min.", "r²SCANh single point, 4 runs (spin-polarised): from 81 s to 25 min (both of those: 4 atoms, 288 k-points) on 16 vCPUs, summing to 51 min.", "PBEsol+U single point, 4 runs (spin-polarised): from 5 s (4 atoms, 36 k-points) to 17 s (8 atoms, 18 k-points) on 4 vCPUs, summing to 38 s.", "PBEsol+U search for the lowest filling of the orbitals, 2 runs (spin-polarised, light settings): 9 s (4 atoms, 36 k-points) and 26 s (8 atoms, 18 k-points) on 4 vCPUs (Intel Xeon).", "r²SCANh single point, with its SCF unconverged (8 atoms, 144 k-points, spin-polarised): 1.9 min on 16 vCPUs (AMD EPYC).", "r²SCANh relaxation, 2 runs (spin-polarised): 15 min (8 atoms, 144 k-points, 5 steps) and 18 min (4 atoms, 288 k-points, 6 steps) on 16 vCPUs.", "Together these used 28 vCPU-hours."]}}